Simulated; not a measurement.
{"material": "amorphous Al₄₉Y₂₄Hf₁₈Zr₉ oxide", "family": "amorphous high-κ oxides", "design": {"base": "Al", "second": "Hf", "second_percent": 18, "third": "Y", "third_percent": 24, "fourth": "Zr", "fourth_percent": 9, "nitrogen": 0}, "nominal_atomic_percent": {"Al": 18.6, "Hf": 6.83, "O": 62.05, "Y": 9.11, "Zr": 3.42}, "method": "The learned potential PET-MAD-S 1.6 cooled 6 melts of about 101 atoms (starting temperature 3600 to 4300 K) at 80 to 94 K/ps, with its pressure corrected to DFT's, to 45% of their starting temperature, and then to 300 K in a few ps. r²SCAN+rVV10 then relaxed each glass's atoms and volume at 0 K. Springs kept the hot anions from pairing. So fast a quench leaves more disorder than a real glass has, and the composition may really crystallise or unmix. VASP then calculated the cells in r²SCAN+rVV10 at one k-point, without spin. A cell counts as relaxed if no force is over 0.15 eV/Å. A learned potential proposes how the ions follow a strain or a field, and directions in which it slides are pinned. That can leave one cell's modulus a fifth too high. The moduli are Voigt's averages, an upper bound. Neighbours are counted within 1.32 times the cation's usual distance to its three nearest anions, and their means are over the cations. The mean bond length averages each kind of bond's median. The formation energy is from the elements' crystals and molecules, whose runs had their own cutoff and k-meshes, with no correction. The electrons' responses are plain r²SCAN's. The spectrum is of independent electrons on a finer mesh, with the empty bands raised by HSE06's shift. Tauc's line is fitted where α is 30,000 to 200,000 per cm, and no gap is given where it ends well below the cells' lowest transitions. The index is at 633 nm, from ε∞ in a finite field, with that spectrum's dispersion.", "check_against_measurements": {"summary": "Against measurements on dense films and bulk glasses of oxides and oxynitrides, this method's mean error, and its root-mean-square error in a change, were: density 1% low and 5% (45 cases); Young's modulus 18% low and 21% (29 cases); index 1% high and 3% (34 cases); dielectric constant κ 3% low and 37% (76 cases); Tauc gap 13% low and 23% (31 cases, and 1 with no value). Over amorphous materials of all sorts, they were 1% high and 2% for 50 bond lengths, and 1% high and 13% for 53 coordination numbers. No formation energy or thermal conductivity was compared.", "properties": {"density": {"bar": "met", "least_change_taken_as_resolved": "12%"}, "Young's modulus": {"bar": "missed, with an error in a change of 21% (23% among films), against a bar of 11% and 64% for predicting no change", "least_change_taken_as_resolved": "26%"}, "refractive index": {"bar": "missed, with an error in a change of 4.1% among films, against a bar of 3.5% and 19% for predicting no change", "least_change_taken_as_resolved": "7%"}, "dielectric constant κ": {"bar": "missed, with an error in a change of 37% (45% among films), against a bar of 15% and 90% for predicting no change", "least_change_taken_as_resolved": "57%"}, "Tauc gap": {"bar": "missed, with an error in a change of 23%, against a bar of 9% and 39% for predicting no change", "least_change_taken_as_resolved": "26%"}, "mean bond length": {"bar": "missed, with an error in a change of 2.7% among films, against a bar of 2% and 22% for predicting no change", "least_change_taken_as_resolved": "4%"}, "mean coordination number": {"bar": "missed, with an error in a change of 13% (15% among films), against a bar of 10% and 69% for predicting no change", "least_change_taken_as_resolved": "17%"}}}, "density_g_per_cm3": {"mean": 5.146, "standard_error": 0.063, "cells": 6}, "youngs_modulus_gpa": {"mean": 125.418, "standard_error": 2.309, "cells": 6}, "refractive_index": {"mean": 1.882, "standard_error": 0.007, "cells": 4}, "static_dielectric_constant": {"mean": 14.506, "standard_error": 0.652, "cells": 4}, "tauc_gap_ev": {"mean": 5.679, "standard_error": 0.056, "cells": 4}, "mean_coordination": {"mean": 5.391, "standard_error": 0.073, "cells": 6}, "mean_bond_length_angstrom": {"mean": 2.037, "standard_error": 0.007, "cells": 6}, "formation_energy_ev_per_atom": {"mean": -3.519, "standard_error": 0.009, "cells": 6}, "reuss_lower_bound_on_youngs_modulus_gpa": 116.649, "neighbours": {"Al": {"O": {"number": 4.398, "median_distance_angstrom": 1.784}}, "Hf": {"O": {"number": 5.927, "median_distance_angstrom": 2.082}}, "O": {"Al": {"number": 1.322, "median_distance_angstrom": 1.784}, "Hf": {"number": 0.646, "median_distance_angstrom": 2.082}, "Y": {"number": 0.971, "median_distance_angstrom": 2.317}, "Zr": {"number": 0.359, "median_distance_angstrom": 2.131}}, "Y": {"O": {"number": 6.636, "median_distance_angstrom": 2.317}}, "Zr": {"O": {"number": 6.429, "median_distance_angstrom": 2.131}}}, "spectrum": {"note": "Near and below the gap it includes the defect states that so fast a quench leaves.", "photon_energy_ev": [4.7, 5.2, 5.7, 6.2, 6.7, 7.2, 7.7, 8.2, 8.7], "epsilon_2": [0.0, 0.001, 0.017, 0.253, 0.765, 1.656, 2.538, 3.384, 3.795]}, "notes_on_the_results": {"remarks": ["HSE06's highest filled and lowest empty levels at Γ, which may be a defect's, lie 5.73, 5.53, 5.75, 5.26 eV apart in the cells. It puts the six levels on each side of the gap 1.16 eV further apart, on average, than r²SCAN does.", "Tauc's line is fitted to the cells' mean r²SCAN spectrum of independent electrons, raised by that much, where α is 30,000 to 200,000 cm⁻¹. α first reaches 10,000 cm⁻¹ at 5.95 eV and 100,000 cm⁻¹ at 6.65 eV.", "The cells' own indices are 1.899, 1.884, 1.870, 1.874, and those cells' mean density is 5.208 g/cm³."]}, "run_times": ["melt and quench on the learned potential PET-MAD-S 1.6 (with VASP's single points, to correct its pressure), 6 runs (100 to 103 atoms): 3,064 to 7,399 s each on 4 vCPUs (AMD EPYC, Intel Xeon).", "r²SCAN+rVV10 relaxation in VASP, 6 runs (100 to 103 atoms): 289 to 721 s each on 16 vCPUs (AMD EPYC, Intel Xeon).", "r²SCAN response to a field in VASP, 4 runs (100 to 103 atoms): 1,046 to 1,755 s each on 16 vCPUs (AMD EPYC, Intel Xeon).", "r²SCAN+rVV10 force constants in VASP, 4 runs (100 to 103 atoms): 449 to 760 s each on 16 vCPUs (AMD EPYC, Intel Xeon).", "r²SCAN+rVV10 elastic constants in VASP, 6 runs (100 to 103 atoms): 682 to 1,017 s each on 16 vCPUs (AMD EPYC, Intel Xeon).", "HSE06 levels in VASP, 4 runs (100 to 103 atoms): 154 to 304 s each on 16 vCPUs (AMD EPYC, Intel Xeon).", "r²SCAN optical spectrum in VASP, 4 runs (100 to 103 atoms): 478 to 878 s each on 16 vCPUs (AMD EPYC, Intel Xeon)."]}